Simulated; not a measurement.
{"material": "A free film of polar orthorhombic (Pca2₁) ZrO2 with (100) faces, 6 layers of cations thick, at its crystal's own lattice, bare", "series": ["A free film of a compound in the phase polar orthorhombic (Pca2₁) with (100) faces, 6 layers of cations thick, at its crystal's own lattice, bare. What changes is the compound.", "A free film of ZrO2, about 1.5 nm thick, at its crystal's own lattice, bare. What changes is the phase and its face.", "A free film of ZrO2 with faces that come from the fluorite cube's {100}, 6 layers of cations thick, at its crystal's own lattice, bare. What changes is the phase and its face.", "A free film of polar orthorhombic (Pca2₁) ZrO2 with (100) faces, at its crystal's own lattice, bare. What changes is the thickness.", "A free film of polar orthorhombic (Pca2₁) ZrO2 with (100) faces, 6 layers of cations thick, bare. What changes is the strain.", "A free film of polar orthorhombic (Pca2₁) ZrO2 with (100) faces, 6 layers of cations thick, at its crystal's own lattice, with both faces ended alike. What changes is the ending.", "A free film of polar orthorhombic (Pca2₁) ZrO2 with (100) faces, 6 layers of cations thick, at its crystal's own lattice, bare. What changes is the cell, in which a larger one allows more reconstructions."], "method": "Plane-wave PAW DFT in VASP 6.6.1, with static nuclei and a 600 eV cutoff, on a neutral periodic film of Zr12O24 with 14 Å of vacuum and a dipole correction. It was cut from the crystal's r²SCAN+rVV10 structure (indexed on a cell of 5.273, 5.062 and 5.085 Å at 90.0°, 90.0° and 90.0°), with a face of 5.062 × 5.085 Å at 90.0°. Energies are on a 2×2 k-mesh that is shifted off Γ. Levels are on a 2×2 one with Γ, which can miss a band's edge, and so are HSE06's energies, as differences from r²SCAN+rVV10's. One-shot HSE06 is HSE06's energy and levels on r²SCAN+rVV10's orbitals, without self-consistency. There is no vibrational energy, substrate or electrode. The learned potential PET-MAD, with an electrostatic term of ours, relaxed 157 arrangements of a face on 1 cut between the layers of cations, with the inside held, and then 10 whole films. It also relaxed 17 starts made from the forms that like films take at another thickness or strain, in a smaller cell or in a like compound. With steps from PET-MAD, r²SCAN+rVV10 relaxed 2 structures, and this is the lowest that keeps the phase. The others ended -0.11 eV from it. No larger cell was searched, and no other phase unless this film or a like one fell into it. Every atom was free, with no symmetry. The other functionals' values are single points on that structure and on its crystal's. By our own marks, a film keeps its phase if at most a twentieth of its middle layers' bonds break, as few are new, and as vectors they lie within 0.35 Å of the crystal's on average. A bond that moves by over 1.2 Å counts as broken.", "known_errors": ["r²SCAN+rVV10's bare surface energies, as means over Wulff shapes, against 17 measured on oxides, nearly all by calorimetry on powders: 28% off on average (our mark is 25%), and 7 are too large in size; the changes between them are 79% off (mark 50%), and 37 of 49 go the right way. This missed our marks. The measurements disagree too: monoclinic ZrO2 has 3.45 J/m² by its heat of solution (Radha et al., 2009), and 1.93 by that of adsorbing water (Drazin and Castro, 2015).", "r²SCAN+rVV10's shifts of the outer atoms, against 18 from diffraction on TiO2, Al2O3, MgO and ZnO: 64% off on average (our mark is 40%), and 12 are too large in size; 16 of 18 have the right sign. This missed our marks.", "The crystals' ionisation energies in HSE06, one-shot or self-consistent, against 9 from photoemission on oxides and GaN: 7% off on average (our mark is 10%), and 3 are too large in size; the changes between them are 71% off (mark 50%), and 24 of 27 go the right way. This missed our marks.", "A search with twice the effort, from another seed, found a lower form, by over 0.02 J/m², in 0 of 40 bare films that keep their phase. The largest gain was 0.00 J/m², or 0% of their mean surface energy.", "The records give the forms so found, but a film with no such start may have missed as much.", "In PBEsol, Quantum ESPRESSO's energies for each area differ from VASP's by 1.1% on average, in 82 of our bare films.", "On average over the 319 of our bare ZrO2 films that had both, one-shot HSE06 differs from self-consistent HSE06 by 0.2% in the energy for each area, +0.05 eV (+0.6%) in the ionisation energy and +0.12 eV (+2.4%) in the gap."], "doubts": ["Some of these results are doubtful; see the notes after them."], "thickness_at_the_crystal's_density_nm": 1.58, "r²SCAN+rVV10_phase": "Of the 42 bonds that its middle has as cut, it has broken 0, and it has made 0 new. As vectors they lie 0.14 Å from the crystal's. The coordination there is 6.4. So it keeps its phase. It is only metastable, as another film that was found lies 0.11 eV a cell (9 meV per cation) lower in r²SCAN+rVV10, at the same lattice. Of the 42 bonds that that one's middle has as cut, it has broken 3, and it has made 3 new. As vectors they lie 0.55 Å from the crystal's. The coordination there is 6.4. So it has left its phase, as it was cut. Of the compound's crystals that we calculated, each turned and strained to fit, the nearest to its middle is monoclinic (P2₁/c), with the atoms a root-mean-square 0.25 Å off, and the next is non-polar orthorhombic (Pbcn), at 0.26 Å. That is no close fit.", "energies": {"about": "The film's energy over that of its crystal, for the area of its two faces, so it's their mean.", "surface_energy_J_per_m2": {"r²SCAN+rVV10": 1.766, "r²SCAN": 1.505, "PBEsol": 1.457, "LDA": 1.737, "one-shot HSE06": 1.372, "HSE06": 1.373, "spread_as_percent_of_the_main_value": 22}, "the_compound's_usual_phase": "monoclinic (P2₁/c)", "the_film's_energy_over_that_phase's_crystal_meV_per_cation": {"r²SCAN+rVV10": 507.6, "r²SCAN": 452.9, "PBEsol": 442.3, "LDA": 505.2, "one-shot HSE06": 429.8, "HSE06": 430.4}, "its_own_crystal's_part_of_that_meV_per_cation": {"r²SCAN+rVV10": 34.8, "r²SCAN": 50.0, "PBEsol": 52.3, "LDA": 40.1, "one-shot HSE06": 62.4, "HSE06": 62.7}}, "r²SCAN+rVV10_stress": {"about": "The film's stress beyond its crystal's, as the mean of its two faces. It's positive where a face would shrink, and x is along the cell's first axis.", "surface_stress_N_per_m": {"xx": 0.77, "yy": 0.79, "xy": -5.51}}, "r²SCAN+rVV10_polarisation": {"cations'_mean_shift_against_the_anions_along_x_y_and_the_normal_A": {"in_the_crystal": [0.0, -0.289, 0.0], "in_the_film's_middle": [0.008, -0.229, 0.0]}, "about_that_shift": "The film's is the crystal's, plus the mean change in each middle cation's offset from the centre of the 8 anions that are its nearest in the unstrained crystal.", "that_shift_in_the_middle_along_the_crystal's_as_percent_of_it": 79}, "levels_eV": {"the_top's_vacuum_over_the_bottom's": {"r²SCAN+rVV10": 0.0, "r²SCAN": 0.0, "PBEsol": 0.0, "LDA": 0.0, "HSE06": 0.0}, "about_the_edges": "Against the vacuum beside each face. The film's own edges are its last filled and first empty levels, wherever in the film they lie. The crystal's edges are those of the bulk, placed by the mean potential at the middle layers' cations, so they leave out surface states and confinement.", "the_film's_own_edges": {"r²SCAN+rVV10": {"top": {"ionisation_energy": 7.57, "electron_affinity": 3.57}, "bottom": {"ionisation_energy": 7.57, "electron_affinity": 3.57}, "gap": 4.01}, "one-shot HSE06": {"top": {"ionisation_energy": 8.34, "electron_affinity": 3.12}, "bottom": {"ionisation_energy": 8.34, "electron_affinity": 3.12}, "gap": 5.22}, "HSE06": {"top": {"ionisation_energy": 8.3, "electron_affinity": 3.19}, "bottom": {"ionisation_energy": 8.3, "electron_affinity": 3.19}, "gap": 5.1}}, "the_crystal's_edges": {"r²SCAN+rVV10": {"top": {"ionisation_energy": 7.78, "electron_affinity": 3.4}, "bottom": {"ionisation_energy": 7.78, "electron_affinity": 3.4}, "gap": 4.38}, "one-shot HSE06": {"top": {"ionisation_energy": 8.53, "electron_affinity": 2.92}, "bottom": {"ionisation_energy": 8.53, "electron_affinity": 2.92}, "gap": 5.61}, "HSE06": {"top": {"ionisation_energy": 8.54, "electron_affinity": 3.03}, "bottom": {"ionisation_energy": 8.54, "electron_affinity": 3.03}, "gap": 5.51}}}, "r²SCAN+rVV10_structure": {"about": "Coordinations are Hoppe's effective ones, with their weighted bond lengths. An anion's charge is Bader's, with its hydrogens'. A face's anions are those down to 1.2 Å under its outer layer of cations.", "space_group_within_0.05_A": "Pc", "its_cut_leaves_two_like_faces": true, "the_crystal": {"coordination": 6.8, "bond_A": 2.148, "bader_charge_e": 2.68, "anions": ["4 O on 3 cations at 2.12 Å, -1.33 e", "4 O on 4 cations at 2.19 Å, -1.35 e"]}, "layers_of_cations_from_the_top": {"coordination": [4.8, 6.0, 6.4, 6.4, 6.0, 4.8], "bond_A": [2.056, 2.119, 2.133, 2.133, 2.119, 2.056], "bader_charge_e": [2.6, 2.67, 2.68, 2.68, 2.67, 2.6]}, "spacings_between_them_A": [2.67, 2.66, 2.653, 2.66, 2.67], "their_changes_from_the_crystal's_percent": [1.3, 0.9, 0.6, 0.9, 1.3], "each_face's_anions_and_any_foreign_ones_inside": {"top": ["2 O on 2 cations at 2.02 Å, -1.27 e", "1 O on 3 cations at 2.10 Å, -1.32 e", "1 O on 4 cations at 2.24 Å, -1.35 e"], "bottom": ["2 O on 2 cations at 2.02 Å, -1.27 e", "1 O on 3 cations at 2.10 Å, -1.32 e", "1 O on 4 cations at 2.24 Å, -1.35 e"]}, "cell_A": [[5.062, 0.0, 0.0], [0.0, 5.085, 0.0], [0.0, 0.0, 29.3]], "fractional_positions": {"O": "0.4964 0.0054 0.7614; 0.0053 0.5324 0.7562; 0.9659 0.0665 0.6996; 0.4852 0.5089 0.6925; 0.4837 0.0110 0.6724; 0.9613 0.5794 0.6634; 0.0568 0.0940 0.6092; 0.5302 0.5114 0.5980; 0.5321 0.0123 0.5838; 0.0577 0.5984 0.5716; 0.9458 0.1016 0.5192; 0.4727 0.5127 0.5062; 0.4727 0.0126 0.4937; 0.9458 0.6015 0.4808; 0.0574 0.0981 0.4284; 0.5318 0.5120 0.4162; 0.5299 0.0111 0.4020; 0.0565 0.5936 0.3908; 0.9610 0.0787 0.3366; 0.4835 0.5104 0.3276; 0.4848 0.0083 0.3074; 0.9656 0.5657 0.3004; 0.0045 0.0313 0.2438; 0.4957 0.5044 0.2386", "Zr": "0.2594 0.2572 0.7296; 0.7458 0.7676 0.7247; 0.7424 0.2599 0.6404; 0.2633 0.7626 0.6317; 0.2667 0.2597 0.5501; 0.7398 0.7611 0.5404; 0.7397 0.2610 0.4595; 0.2667 0.7596 0.4499; 0.2629 0.2621 0.3683; 0.7420 0.7594 0.3596; 0.7454 0.2669 0.2752; 0.2589 0.7565 0.2704"}}, "notes_on_the_results": {"doubts": ["No barrier towards the lower film was calculated, so this one may only rest on a shoulder on the way there."]}, "run_times": ["a crystal's r²SCAN+rVV10 relaxation in VASP, with steps from PET-MAD, 10 runs (12 to 24 atoms): 274 to 1,537 s each on 16 vCPUs (AMD EPYC, Intel Xeon).", "a search of the faces with the learned potential PET-MAD, 2 runs (36 atoms): 157 to 219 s each on 16 vCPUs (AMD EPYC, Intel Xeon).", "a film's r²SCAN+rVV10 relaxation in VASP, with steps from PET-MAD, 2 runs (36 atoms): 494 to 1,897 s each on 16 vCPUs (AMD EPYC).", "relaxations with the learned potential PET-MAD, 2 runs (36 atoms): 32 to 49 s each on 8 vCPUs (AMD EPYC, Intel Xeon).", "a film's single points in VASP, in r²SCAN+rVV10, r²SCAN, PBEsol and the LDA, with Bader's charges by critic2 (36 atoms): 513 s on 16 vCPUs (Intel Xeon).", "a film's one-shot HSE06 single point in VASP, after one in r²SCAN+rVV10 (36 atoms): 331 s on 16 vCPUs (AMD EPYC).", "a film's HSE06 single point in VASP, after one in r²SCAN+rVV10 (36 atoms): 2,186 s on 32 vCPUs (Intel Xeon).", "a crystal's single points in VASP, in r²SCAN+rVV10, r²SCAN, PBEsol and the LDA, with Bader's charges by critic2 (12 atoms): 202 s on 8 vCPUs (AMD EPYC).", "a crystal's one-shot HSE06 single point in VASP, after one in r²SCAN+rVV10, 3 runs (12 atoms): 118 to 197 s each on 8 vCPUs (AMD EPYC).", "a crystal's HSE06 single point in VASP, after one in r²SCAN+rVV10 (12 atoms): 620 s on 16 vCPUs (AMD EPYC).", "a crystal's single points in VASP, in r²SCAN+rVV10, r²SCAN, PBEsol and the LDA, with Bader's charges by critic2, 2 runs (12 atoms): 179 to 240 s each on 16 vCPUs (AMD EPYC).", "a crystal's HSE06 single point in VASP, after one in r²SCAN+rVV10, 2 runs (12 atoms): 1,148 to 1,197 s each on 32 vCPUs (AMD EPYC).", "a crystal's r²SCAN+rVV10 relaxation in VASP, with steps from PET-MAD, 2 runs (12 atoms): 330 to 446 s each on 8 vCPUs (Intel Xeon)."]}